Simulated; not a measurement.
{"formula": "Sr10Fe5WMo4O30", "space_group": "P-1", "property": "relaxed structure and formation energy", "method": {"name": "r²SCAN+U (U = 2.5 eV on Fe, 3 eV on W and 2.7 eV on Mo)", "program": "dft", "known_error": "On oxides and halides with a U in our tests, it missed measured formation enthalpies by 0.03 eV per atom and volumes by 1% on average. Its competing phases and elements may have used any of our builds. Put on one zero, their energies agreed within 0.13 meV per atom in nine of ten, but about one magnetic run in fifty ended in another state."}, "notes": ["DFT took every step of the relaxation. No distortion of lower symmetry was looked for, except any that an order of spins or orbitals brings, so the crystal may be unstable against one.", "The values with spin–orbit coupling rest on a further run, with no atom moved and the spins started along c. All the others leave it out.", "The hull is built from a list of measured and predicted phases of these elements, in the same method. Most of those were relaxed by a learned potential and then loosely by DFT, which in a few left the potential's cell as it was.", "The energies of the metals with a U, and of O₂, F₂ and Cl₂, each have a shift that is fitted to measured formation enthalpies.", "A label such as Sr1 counts that element's sites, in the structure's order.", "The crystal's structure is within 0.1 Å of space group C2/m.", "The formation energy isn't corrected for spin–orbit coupling.", "The gap in r²SCAN+U may be too narrow, but a U on Mo or W can also open a gap in a crystal that is really a metal.", "r²SCAN+U can choose the wrong magnetic order, or give one to a crystal that really has none."], "caution": "Some of these results are doubtful; see the notes after them.", "structure": {"cell": {"a": 5.556, "b": 8.025, "c": 14.714, "alpha": 105.81, "beta": 100.77, "gamma": 89.93}, "sites": [["Sr", "2i", 0.0939, 0.348, 0.2021], ["Sr", "2i", 0.0947, 0.8546, 0.2025], ["Sr", "2i", 0.3038, 0.5507, 0.5999], ["Sr", "2i", 0.3046, 0.0493, 0.6004], ["Sr", "2i", 0.4996, 0.7543, 0.9998], ["Fe", "1a", 0, 0, 0], ["Fe", "2i", 0.205, 0.2008, 0.4013], ["Fe", "2i", 0.4006, 0.399, 0.7982], ["W", "1c", 0, 0.5, 0], ["Mo", "2i", 0.195, 0.6999, 0.3998], ["Mo", "2i", 0.4052, 0.9001, 0.8004], ["O", "2i", 0.0504, 0.7579, 0.5104], ["O", "2i", 0.0003, 0.7355, 0.9977], ["O", "2i", 0.0907, 0.8562, 0.7146], ["O", "2i", 0.1356, 0.3439, 0.6853], ["O", "2i", 0.1909, 0.4522, 0.4019], ["O", "2i", 0.1483, 0.4405, 0.8881], ["O", "2i", 0.2463, 0.9596, 0.9131], ["O", "2i", 0.1924, 0.9483, 0.3986], ["O", "2i", 0.3216, 0.5423, 0.0815], ["O", "2i", 0.2825, 0.0595, 0.1208], ["O", "2i", 0.404, 0.6508, 0.8028], ["O", "2i", 0.3404, 0.6413, 0.2875], ["O", "2i", 0.4366, 0.1607, 0.3151], ["O", "2i", 0.4063, 0.1499, 0.799], ["O", "2i", 0.4707, 0.258, 0.5184]], "relaxed_in": "r²SCAN+U (U = 2.5 eV on Fe, 3 eV on W and 2.7 eV on Mo)", "before_relaxation": {"source": "a calculated one from the Materials Project", "space_group": "P-1", "cell": {"a": 5.664, "b": 8.053, "c": 14.934, "alpha": 105.63, "beta": 99.67, "gamma": 90.03}, "sites": [["Sr", "2i", 0.0981, 0.3468, 0.203], ["Sr", "2i", 0.1014, 0.8559, 0.2039], ["Sr", "2i", 0.2982, 0.5503, 0.5993], ["Sr", "2i", 0.3023, 0.0497, 0.6005], ["Sr", "2i", 0.4991, 0.7571, 0.9996], ["Fe", "1a", 0, 0, 0], ["Fe", "2i", 0.2, 0.2002, 0.4004], ["Fe", "2i", 0.3963, 0.3995, 0.799], ["W", "1c", 0, 0.5, 0], ["Mo", "2i", 0.2012, 0.6998, 0.4], ["Mo", "2i", 0.4019, 0.9005, 0.7999], ["O", "2i", 0.0037, 0.7748, 0.496], ["O", "2i", 0.0233, 0.7314, 0.988], ["O", "2i", 0.098, 0.849, 0.6979], ["O", "2i", 0.102, 0.3504, 0.7001], ["O", "2i", 0.1786, 0.4549, 0.4109], ["O", "2i", 0.1996, 0.4214, 0.9027], ["O", "2i", 0.2082, 0.9737, 0.8935], ["O", "2i", 0.2226, 0.945, 0.3895], ["O", "2i", 0.2898, 0.5488, 0.0974], ["O", "2i", 0.3017, 0.0509, 0.1016], ["O", "2i", 0.3835, 0.6535, 0.8113], ["O", "2i", 0.392, 0.623, 0.3019], ["O", "2i", 0.4061, 0.1754, 0.2997], ["O", "2i", 0.4293, 0.1469, 0.7883], ["O", "2i", 0.4982, 0.2505, 0.501]]}}, "values": {"formation_energy_eV_per_atom": -2.58, "energy_above_hull_meV_per_atom": 1, "band_gap_eV": 0.42, "density_g_per_cm3": 5.91, "volume_Å3_per_atom": 12.39, "magnetic_order": "antiferromagnetic", "kind_of_order_is_decided_in_this_method": true, "net_moment_μB_per_formula_unit": 0.0, "band_gap_with_spin_orbit_eV": 0.42, "dimensions_of_bonding": 3, "is_polar": false, "nearest_neighbours_Å": {"Mo–O": 1.87, "W–O": 1.9, "Fe–O": 1.94, "Sr–O": 2.58}, "neighbours": {"Sr1, Sr2, Sr3, Sr4 and Sr5": "12 O at 2.58 to 3.09 Å [SrO₁₂ cuboctahedron]", "Fe1": "6 O (2 at 2.01, 2 at 2.09 and 2 at 2.11 Å) [FeO₆ octahedron]", "Fe2 and Fe3": "6 O at 1.94 to 2.08 Å [FeO₆ octahedron]", "W": "6 O (2 at 1.90, 2 at 1.92 and 2 at 1.93 Å) [WO₆ octahedron]", "Mo1 and Mo2": "6 O at 1.87 to 2.01 Å [MoO₆ octahedron]", "O1, O3, O4, O7, O10, O12, O13 and O15": "1 Mo at 1.87 to 2.00 Å, 1 Fe at 1.94 to 2.09 Å (Mo–O–Fe 160 to 168°) and 4 Sr (2 at 2.58 to 2.64 and 2 at 2.96 to 3.06 Å)", "O2": "1 W at 1.90 Å, 1 Fe at 2.11 Å (W–O–Fe 178°) and 4 Sr at 2.77 to 2.85 Å", "O5, O8, O11 and O14": "1 Mo at 2.00 to 2.01 Å, 1 Fe at 2.00 to 2.02 Å (Mo–O–Fe 177 to 179°) and 4 Sr at 2.72 to 2.82 Å", "O6 and O9": "1 W at 1.92 to 1.93 Å, 1 Fe at 2.06 to 2.07 Å (W–O–Fe 162 to 163°) and 4 Sr (2 at 2.61 to 2.65 and 2 at 3.03 to 3.09 Å)"}, "shortest_distances_of_other_pairs_Å": {"Sr–Fe": 3.38, "Sr–Mo": 3.4, "Sr–W": 3.45, "Sr–Sr": 3.89, "Fe–Mo": 3.9, "Fe–W": 3.95}, "lowest_mixture_of_other_formulas": [{"formula": "Sr2FeMoO6", "space_group": "P2_1/c", "share_of_atoms": 0.8, "formation_energy_eV_per_atom": -2.558, "structure_is_from": "our own calculations"}, {"formula": "Sr2FeWO6", "space_group": "P2_1/c", "share_of_atoms": 0.2, "formation_energy_eV_per_atom": -2.675}], "energy_above_that_mixture_meV_per_atom": 1}, "notes_on_the_results": {"notes": ["Through their 12 O, Sr1 and Sr2 each share faces with 6 Sr, 4 Fe, 1 W and 3 Mo, and corners with 12 Sr. Through their 12 O, Sr3 and Sr4 each share faces with 6 Sr, 4 Fe and 4 Mo, and corners with 12 Sr. Through its 12 O, Sr5 shares faces with 6 Sr, 4 Fe, 2 W and 2 Mo, and corners with 12 Sr. Through their 6 O, Fe1 and Fe3 each share faces with 8 Sr, and corners with 2 W and 4 Mo. Through its 6 O, Fe2 shares faces with 8 Sr, and corners with 6 Mo. Through its 6 O, W shares faces with 8 Sr, and corners with 6 Fe. Through its 6 O, each Mo shares faces with 8 Sr, and corners with 6 Fe.", "The formation energy is relative to fcc Sr (ferromagnetic in r²SCAN, unlike the real metal; the moments lower that metal by about 8 meV per Sr atom), Fe's fitted energy, W's fitted energy, Mo's fitted energy and O₂'s fitted energy.", "Occupations of the d shells' natural orbitals, out of 1 for each spin, with U = 2.5 eV on Fe and 2.7 eV on Mo and 3 eV on W: Fe1, majority 1.00 × 2, 0.99 × 3 and minority 0.83, 0.15, 0.10, 0.07, 0.05; Fe2, majority 1.00 × 3, 0.99 × 2 and minority 0.23, 0.22, 0.16, 0.14, 0.10; Fe3, majority 1.00 × 3, 0.99 × 2 and minority 0.23, 0.21, 0.17, 0.15, 0.09; W, majority 0.39 × 3, 0.36, 0.34 and minority 0.40 × 2, 0.34 × 3. Other sites are left out.", "The electrons with a U may settle in several states, and this is the lowest that a search found in this cell.", "Whether the band gap is direct is left open, since the calculated cell, of 100 atoms, is nearly 10 copies of a smaller one, whose bands it folds together."]}, "run_times": {"relaxation_and_ground_state": ["The learned potential PET-OMat, first guess at the structure, which DFT may not use (50 atoms): 10 s on 4 vCPUs (AMD EPYC).", "r²SCAN+U single point, 2 runs (50 atoms, 20 k-points, spin-polarised): 2.1 to 8.2 min each on 4 vCPUs (Intel Xeon).", "r²SCAN+U single point, 2 runs (50 atoms, spin-polarised): 6 s (20 k-points) and 8 s (96 k-points) on one H100 GPU.", "r²SCAN+U single point, 2 runs (50 atoms, spin-polarised): 55 s (20 k-points) and 88 s (96 k-points) on 16 vCPUs.", "r²SCAN+U search for the lowest filling of the orbitals, with its SCF unconverged (50 atoms, 6 k-points, spin-polarised, light settings): 8.9 min on 4 vCPUs (Intel Xeon Platinum 8488C).", "r²SCAN+U relaxation, 3 runs (50 atoms, spin-polarised): from 14 s (20 k-points, 14 steps) to 28 s (36 k-points, 22 steps) on one H100 GPU, summing to 60 s.", "r²SCAN+U relaxation, 6 runs (50 atoms): from 3.5 min (80 k-points, spin-polarised, 2 steps) to 48 min (96 k-points, spin-polarised, 16 steps) on 16 vCPUs, summing to 1.8 h.", "r²SCAN+U single point, 2 runs (50 atoms, spin-polarised): 82 s (20 k-points) and 5.2 min (96 k-points) on one H100 GPU.", "r²SCAN+U single point, 7 runs (spin-polarised, light settings): from 2.3 min (100 atoms, 8 k-points) to 16 min (50 atoms, 30 k-points) on 16 vCPUs, summing to 75 min.", "r²SCAN+U single point, 5 runs (spin-polarised, light settings): from 5.3 min (50 atoms, 36 k-points) to 22 min (100 atoms, 18 k-points) on 32 vCPUs, summing to 45 min.", "r²SCAN+U search for the lowest filling of the orbitals, 2 runs (50 atoms, 6 k-points, spin-polarised, light settings): 3.7 to 3.9 min each on one H100 GPU.", "r²SCAN+U search for the lowest filling of the orbitals, 2 runs (6 k-points, spin-polarised, light settings): 1.8 min (100 atoms) and 4.8 min (50 atoms) on 16 vCPUs (AMD EPYC).", "r²SCAN+U single point, 97 runs: from 15 s (50 atoms, 30 k-points, light settings) to 28 min (100 atoms, 48 k-points, spin-polarised) on 16 vCPUs, summing to 4.5 h.", "r²SCAN+U single point, with its SCF unconverged, 3 runs (spin-polarised, light settings): from 3.8 min (50 atoms, 36 k-points) to 14 min (100 atoms, 18 k-points) on 16 vCPUs (AMD EPYC), summing to 23 min.", "r²SCAN+U single point, with its SCF unconverged (50 atoms, 20 k-points, spin-polarised): 20 min on 4 vCPUs (Intel Xeon 6975P-C).", "r²SCAN+U relaxation, 12 runs (spin-polarised): from 88 s (50 atoms, 80 k-points, 2 steps) to 23 min (100 atoms, 18 k-points, 8 steps) on 16 vCPUs, summing to 2.5 h.", "r²SCAN+U relaxation, with its SCF unconverged, 2 runs (100 atoms, 20 k-points, spin-polarised): 28 to 40 min each on 16 vCPUs (AMD EPYC).", "r²SCAN+U relaxation, out of memory (100 atoms, 20 k-points, spin-polarised): 11 s on 32 vCPUs (Intel Xeon).", "r²SCAN+U single point with band energies, 3 runs (100 atoms, spin-polarised): from 98 s (15 k-points, bands at 12 k-points) to 4.4 min (40 k-points, bands at 75 k-points) on 16 vCPUs, summing to 9.3 min.", "r²SCAN+U+SOC single point with band energies (100 atoms, 15 k-points, bands at 12 k-points): 6.5 min on 16 vCPUs (AMD EPYC).", "Together these used 218 vCPU-hours and 15 min of an H100."]}}